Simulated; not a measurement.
{"material": "amorphous Ga₇₆Zn₂₄ oxide", "nominal_atomic_percent": {"Ga": 31.93, "O": 57.98, "Zn": 10.08}, "how_its_cells_were_made": "The learned potential PET-MAD-S 1.6 cooled 6 melts of about 100 atoms (starting temperature 2900 to 3300 K) at 64 to 74 K/ps, with its pressure corrected to DFT's, to 45% of their starting temperature, and then to 300 K in a few ps. VASP, in r²SCAN+rVV10 without spin, then relaxed each glass's atoms and volume at 0 K. Springs kept the hot anions from pairing. So fast a quench leaves more disorder than a real glass has, and the composition may really crystallise or unmix.", "cell": "Number 2 of 6. One cell's values scatter about the glass's.", "atoms_in_the_cell": {"Ga": 32, "O": 58, "Zn": 10}, "structure": {"method": "A learned potential's quench, last relaxed in r²SCAN+rVV10 by our DFT code.", "cubic_cell_side_angstrom": 10.681, "positions_angstrom": {"Ga": [[10.42, 7.33, 0.22], [1.77, 3.41, 8.41], [5.83, 1.27, 5.14], [5.21, 6.42, 3.75], [3.41, 0.95, 3.71], [2.69, 2.17, 0.6], [3.1, 8.5, 4.2], [8.16, 7.33, 3.54], [5.33, 7.52, 8.92], [0.0, 1.51, 1.59], [0.93, 2.66, 5.27], [3.81, 10.18, 9.54], [4.5, 4.56, 9.46], [10.34, 6.42, 8.18], [6.07, 7.76, 5.96], [6.55, 10.13, 7.8], [7.83, 7.37, 0.36], [9.72, 9.76, 7.41], [5.94, 1.08, 0.42], [8.26, 3.07, 5.22], [6.49, 2.44, 8.0], [0.5, 10.28, 4.27], [2.66, 5.96, 6.95], [7.57, 3.75, 10.49], [2.0, 9.47, 1.4], [0.55, 7.22, 3.1], [8.67, 10.21, 1.87], [4.77, 3.57, 1.84], [9.71, 2.51, 7.97], [10.17, 5.43, 5.4], [3.9, 3.32, 6.45], [1.88, 8.9, 7.23]], "O": [[0.91, 4.3, 4.46], [1.89, 9.27, 5.42], [6.31, 8.01, 10.41], [3.66, 5.02, 5.75], [6.04, 6.73, 7.46], [10.17, 0.73, 8.37], [0.77, 6.08, 9.7], [2.09, 2.08, 9.53], [3.53, 8.98, 0.25], [4.99, 10.65, 4.21], [5.02, 9.3, 8.4], [2.33, 10.21, 8.44], [9.07, 8.64, 0.91], [7.71, 6.4, 1.99], [3.05, 9.87, 2.92], [9.02, 6.71, 9.76], [9.06, 3.99, 0.74], [4.33, 2.31, 4.99], [4.41, 7.57, 5.13], [6.58, 0.88, 9.37], [2.1, 2.75, 6.71], [7.52, 1.55, 4.48], [6.32, 2.87, 1.0], [9.26, 0.86, 0.61], [6.17, 1.0, 6.9], [3.66, 2.13, 2.3], [9.89, 2.6, 6.11], [1.47, 0.49, 0.84], [0.99, 3.02, 1.25], [7.06, 3.58, 6.53], [0.63, 9.03, 2.84], [2.97, 7.54, 7.81], [2.91, 4.82, 8.42], [5.08, 7.84, 2.63], [9.84, 6.98, 4.32], [4.22, 6.44, 9.98], [6.92, 9.32, 6.1], [6.79, 10.61, 1.53], [9.08, 5.73, 6.98], [10.63, 6.16, 1.72], [8.13, 2.79, 8.9], [4.8, 3.17, 8.08], [9.93, 0.55, 3.03], [3.76, 3.83, 0.32], [9.89, 10.19, 5.64], [1.59, 1.19, 4.32], [6.83, 6.64, 4.66], [8.91, 4.46, 4.24], [1.15, 8.44, 0.11], [8.21, 9.62, 8.43], [0.85, 5.97, 6.66], [4.18, 0.93, 10.64], [4.49, 4.9, 3.06], [0.03, 3.8, 8.73], [0.15, 8.37, 7.82], [6.43, 4.79, 9.48], [7.89, 9.16, 3.37], [2.28, 6.9, 3.58]], "Zn": [[4.74, 7.59, 0.84], [8.15, 10.38, 4.87], [7.32, 5.24, 7.59], [9.1, 4.93, 2.38], [0.19, 4.39, 0.05], [1.03, 0.46, 9.53], [2.39, 7.24, 9.78], [2.66, 5.01, 4.01], [5.86, 9.59, 2.86], [8.5, 0.4, 9.68]]}}, "density": {"method": "The volume that VASP's r²SCAN+rVV10 gave after the learned potential's quench.", "known_error": "It was 4% from the measured density (root mean square) in 45 oxide glasses and dense films.", "g_per_cm3": 5.2}, "thermal_conductivity": {"method": "Calculated by the harmonic theory of Allen and Feldman, in r²SCAN+rVV10 without spin, by our plane-wave PAW DFT code. That relaxed the cell's atoms again at its volume, to 0.003 eV/Å, and found its force constants by perturbation theory, at 500 eV and Γ. They were interpolated to 4×4×4 wavevectors, with the long-ranged forces of the Born charges. A mode's diffusivity sums its couplings to the others by the heat flux, and we gave that sum's delta function a Gaussian's standard deviation of 1.1 meV, which is four spacings of the lower half of the modes. The modes have Bose–Einstein statistics, and the structure is frozen at every temperature. Anharmonicity, the long free paths of sound waves, any electrons' heat and a film's interfaces are left out.", "known_error": "It usually reads low, and it failed its check on films. For about 55 bulk oxide glasses at room temperature, it gave a median 0.8 of the measured value, and 0.65 to 1.1 for eight in ten. About a quarter of those were measured as diffusivities, which we multiplied by our own heat capacities. For 19 oxide and nitride films the median was 0.8 too, but that range was 0.5 to 1.6, and it predicted the changes between one laboratory's films no better than assuming none. In–Zn and In–Ga–Zn oxides read 0.45 to 0.75, and no oxide of Hf or Zr could be checked. Other temperatures are nearly unchecked, and the cold values can be much lower still, as Si₃N₄'s was at 100 K.", "at_300_k_w_per_m_k": 0.794, "along_x_y_and_z_at_300_k_w_per_m_k": [0.823, 0.717, 0.844], "by_temperature_w_per_m_k": {"100 K": 0.453, "150 K": 0.592, "200 K": 0.685, "250 K": 0.749, "300 K": 0.794, "400 K": 0.851, "500 K": 0.883, "600 K": 0.902}}, "dielectric_response": {"method": "Perturbation theory in r²SCAN+rVV10 by our DFT code, on a shifted 2×2×2 mesh, with the ions' part from the harmonic modes at Γ. One soft mode can dominate that part in a cell.", "known_error": "These weren't themselves checked against measurements. In 356 oxide cells both constants were a median 2% above those of a method in VASP, whose static constant erred by about 25% against measured oxides. That one was 1.6 to 1.8 times too high for five of nine films with much La or Zr, and only 0.4 to 0.6 of the four highest measured constants, those of Nb₂O₅, SrTa₂O₆, LaLuO₃ and a bismuth borate.", "electronic_dielectric_constant": 3.6, "static_dielectric_constant": 13.1, "mean_born_charges_e": {"Ga": 2.89, "O": -1.96, "Zn": 2.11}}, "run_times": ["r²SCAN+rVV10 relaxation, perturbation theory with a field and Allen–Feldman sums in our DFT code (100 atoms): 651 s on 16 vCPUs (Intel Xeon)."]}